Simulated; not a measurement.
{"formula": "ZnMo2O7", "space_group": "P2_1", "property": "spin–orbit splittings at the band edges", "method": {"name": "r²SCAN with spin–orbit coupling", "program": "dft", "known_error": "In our tests on 11 semiconductors with no atom heavier than tellurium, r²SCAN's split-off energies were typically 5% under the measured ones (in Carrier and Wei, arXiv:cond-mat/0403409), while its gaps are usually too narrow, and its spin splittings have had only one test against measurement (Sakano et al., arXiv:1205.3005)."}, "notes": ["The bands, and so the gap, were made self-consistent with spin–orbit coupling, with no atom moved.", "Coordinates of k are in the reciprocal axes of the conventional cell.", "The remaining notes are on the crystal's structure and ground state.", "In a wide-gap oxide of Ti, V, Nb, Ta, Mo or W, the gap in r²SCAN is typically 0 to 15% below the measured edge of absorption, by our tests."], "caution": "The crystal's structure or ground state is in some doubt; see the notes after the results.", "structure": {"cell": {"a": 5.3, "b": 8.853, "c": 7.754, "beta": 84.66}, "sites": [["Zn", "2a", 0.1483, 0, 0.4005], ["Mo", "2a", 0.3242, 0.476, 0.8881], ["Mo", "2a", 0.3854, 0.6163, 0.3374], ["O", "2a", 0.0241, 0.5057, 0.818], ["O", "2a", 0.1964, 0.4897, 0.4641], ["O", "2a", 0.2551, 0.7885, 0.41], ["O", "2a", 0.3096, 0.0887, 0.6004], ["O", "2a", 0.4025, 0.2865, 0.8656], ["O", "2a", 0.3252, 0.5358, 0.1174], ["O", "2a", 0.4564, 0.0777, 0.2461]], "relaxed_in": "r²SCAN", "starting_structure": "a calculated one from the Alexandria database"}, "values": {"r²SCAN_gap_without_the_coupling_eV": 3.66, "r²SCAN_gap_with_the_coupling_eV": 3.64, "valence_top_at": "near k = (0.5, 0, 0.01)", "conduction_bottom_at": "near k = (0.44, 0, −0.31)", "valence_spin_splitting_meV": 0, "valence_spin_splitting_coefficient_α_eV_Å": "under 0.05", "conduction_spin_splitting_meV": 18, "conduction_spin_splitting_coefficient_α_eV_Å": 0.12}, "ground_state": {"method": "r²SCAN", "program": "dft", "energy_above_hull_meV_per_atom": 52, "magnetic_order": "none"}, "notes_on_the_results": {"notes": ["Without the coupling, neither edge is a threefold level that lies clear of the other bands, so no split-off energy is given.", "Spins at the valence edge: the band's two branches lie within 1 meV of each other. Near the zone-boundary point k = (0.5, 0, 0) they have no splitting that is linear in k, or one with a coefficient under 0.05 eV Å.", "Spins at the conduction edge: the band's two branches lie 18 meV apart. The edge lies 0.176 Å⁻¹ from the zone-boundary point k = (0.5, 0, 0.5), where time reversal makes them meet, and 17 meV lower than the band there. Near that point they part by 2αk, with a linear coefficient α of 0.12 eV Å roughly along [2 0 −1] and next to nothing across it. The spins point towards the point or away from it, in a radial pattern, one way where k lies roughly along [3 0 −1] and the other way where it lies across that. Their component along any one axis makes up at most 89% of their squared length, with each direction of k weighted by its splitting squared. By the same measure, Rashba's pattern makes up 6%.", "The remaining notes are on the crystal's structure and ground state.", "The crystal's relaxation moved far from the starting structure."]}, "run_times": {"this_property": ["r²SCAN+SOC single point with band energies (20 atoms, 36 k-points, with a search for the band edges over many further k-points): 9.6 min on 16 vCPUs (AMD EPYC)."]}}